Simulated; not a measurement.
{"formula": "Y2Pd3Ga9", "space_group": "C2/c", "property": "Bader charges", "method": {"name": "r²SCAN, with Bader's analysis of the density", "program": "our DFT code", "known_error": "In our tests on over 100 crystals, our DFT code's and VASP's mean charges of an element differed by 0.01 e in the median, and by about 0.3 e at most, in perchlorates, where our DFT code's match a calculation with all the electrons."}, "notes": ["Sites are numbered by element in the order of the structure's list, and are given only where an element's atoms differ by 0.05 e or more.", "A Bader charge is not an oxidation state: in a salt it's usually smaller, and in an alloy it also counts how the atoms share the space.", "Our own script averages the atoms' charges, and gives any maximum of the density on a bond between two like atoms of a non-metal or metalloid to those atoms.", "Electrons between the atoms, as in an electride, count as an atom's unless the density has a maximum there."], "values": {"mean_charges_e": {"Y": 1.59, "Pd": -0.93, "Ga": -0.04}, "charges_of_unlike_sites_e": {"Ga1": -0.04, "Ga2": -0.08, "Ga3": -0.03, "Ga4": 0.02, "Ga5": -0.08}, "mean_basin_volumes_Å3": {"Y": 15.8, "Pd": 19.6, "Ga": 16.6}}, "structure": {"cell": {"a": 13.178, "b": 7.607, "c": 10.508, "beta": 114.52}, "sites": [["Y", "8f", 0.167, 0.0838, 0.2514], ["Pd", "4c", 0.25, 0.25, 0], ["Pd", "8f", 0.086, 0.2465, 0.5016], ["Ga", "4e", 0, 0.3773, 0.25], ["Ga", "8f", 0.0581, 0.0846, 0.9246], ["Ga", "8f", 0.1021, 0.3143, 0.7493], ["Ga", "8f", 0.1067, 0.4156, 0.0719], ["Ga", "8f", 0.2232, 0.4184, 0.4223]], "relaxed_in": "r²SCAN", "starting_structure": "a calculated one from the Alexandria database"}, "ground_state": {"method": "r²SCAN", "program": "our DFT code", "energy_above_hull_meV_per_atom": 21, "magnetic_order": "none"}, "run_times": {"this_property": ["Our DFT code, r²SCAN single point with Bader charges (28 atoms, 200 k-points): 28 s on 16 vCPUs (AMD EPYC)."]}}